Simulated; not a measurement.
{"formula": "ScAl3C3", "space_group": "P6_3/mmc", "property": "doping limits", "method": {"name": "r²SCAN supercells of the charged native defects, at one k-point, corrected for their size, and set against HSE06's band edges", "program": "VASP 6.6.1, with our DFT code for the band edges and the permittivity, and pydefect 0.10.1 for the correction", "known_error": "Where two crystals' limits differed by 0.75 eV or more, the one with the lower value had reached the higher measured carrier density in 26 of 26 p-type pairs, mostly against three oxides, and 36 of 47 n-type ones, and in wide gaps the limits can be too hopeful by 0.7 eV or more."}, "notes": ["A limit is the Fermi level at which the first of these native defects costs nothing, and says nothing of whether a dopant dissolves or is shallow.", "The remaining notes are on the crystal's structure and ground state.", "In an intermetallic compound, boride, carbide or silicide of a transition metal, the gap in r²SCAN can be too wide as well as too narrow."], "values": {"host_band_gap_eV": 0.74, "p_type_limit_above_valence_band_eV": -0.25, "n_type_limit_below_conduction_band_eV": -0.94, "growth_for_these_limits": "the best for each doping"}, "structure": {"cell": {"a": 3.346, "c": 16.722}, "sites": [["Sc", "2a", 0, 0, 0], ["Al", "2c", "1/3", "2/3", 0.25], ["Al", "4f", "1/3", "2/3", 0.6295], ["C", "2d", "1/3", "2/3", 0.75], ["C", "4f", "1/3", "2/3", 0.0869]], "relaxed_in": "r²SCAN", "starting_structure": "a measured one from the Crystallography Open Database"}, "ground_state": {"method": "r²SCAN", "program": "our DFT code", "energy_above_hull_meV_per_atom": 0, "magnetic_order": "none"}, "notes_on_the_results": {"notes": ["The limits are from vacancies of Sc, Al and C; interstitial Sc, Al and C; the antisites C on Sc, C on Al, Sc on C and Al on C. Net charges are in brackets, with any spin. With its electrons paired, each is taken at its usual charges, or, if it has none, at growing charges of both signs, up to one that is too great for it, and beyond 4 only as far as its ions' full charges lead. Unpaired electrons are tried where one of those states has a level for them. A listed state needn't be the defect's stable one anywhere in the gap, and at a high charge may include carriers that the host traps beside it. The supercell has 126 atoms, and its images lie 10.0 Å apart. There, at one mean-value k-point, away from Γ, VASP relaxed 79 defect structures with PBEsol, and then, with r²SCAN, each defect's best at each charge that it held. A relaxation stops, often at its first step in the second functional, once it is predicted to gain under 4 meV more in the first or 8 meV in the second, and that gain is counted. One that runs out of steps may have up to 50 meV left. The size correction (after Kumagai and Oba) uses a static permittivity of 22 to over 200 by axis.", "Aligned by the mean electrostatic potential, HSE06's valence-band top lies 0.35 eV below r²SCAN's, and its conduction-band bottom 0.10 eV above r²SCAN's, whose gap is 0.29 eV with the supercell's settings. The chemical potentials are bounded by the crystal's competing phases, calculated in our DFT code with r²SCAN at 0 K. Any lower form of its own formula is ignored.", "p-type limit: −0.25 eV, counted from the valence-band top into the gap, and so inside the band. Only with the Fermi level there would the C vacancy (2+) cost nothing. By HSE06's edges that is too near the edge to tell whether p-type doping is hindered. This is in the growth that favours p-type doping most, with chemical potentials, counted from the elements at 0 K, of −2.28 eV for Sc, −0.39 eV for Al and 0.00 eV for C, in equilibrium with elemental C and solid Al₄C₃ from the Materials Project.", "In that growth, with the Fermi level at the valence-band top, the formation energies, in the order in which the donors would pin it, are 0.51 eV for the C vacancy (2+), 1.48 eV for interstitial Al (3+), 3.81 eV for Sc on C (5+), 3.55 eV for interstitial C (4+), 3.11 eV for interstitial Sc (3+), 4.37 eV for Sc on C (4+, spin 1/2), 4.00 eV for interstitial C (3+, spin 1/2), 4.81 eV for Sc on C (3+), 4.45 eV for interstitial C (2+), 6.57 eV for Sc on C (2+, spin 1/2), 3.37 eV for C on Al (+), 3.68 eV for C on Sc (+) and 7.84 eV for Sc on C (+). Around the C vacancy (2+), its 3 nearest Al (at first 2.06 Å away) move about 0.1 Å outwards, and its 3 nearest Sc (at first 2.42 Å away) move about 0.15 Å outwards.", "n-type limit: −0.94 eV, counted from the conduction-band bottom into the gap, and so inside the band. Only with the Fermi level there would the Sc vacancy (3−) and the Al vacancy (3−) cost nothing. This is in the growth that favours n-type doping most, with chemical potentials, counted from the elements at 0 K, of −1.28 eV for Sc, −0.21 eV for Al and −0.51 eV for C, in equilibrium with solid ScAl₃ from the Materials Project.", "In that growth, with the Fermi level at the conduction-band bottom, the formation energies, in the order in which the acceptors would pin it, are 2.82 eV for the Sc vacancy (3−), 2.82 eV for the Al vacancy (3−), 4.73 eV for Al on C (−) and 6.43 eV for C on Sc (−). Around the Sc vacancy (3−), its 6 nearest C (at first 2.42 Å away) move about 0.15 Å outwards, and its 6 nearest Al (at first 2.90 Å away) move about 0.15 Å inwards.", "The C vacancy (4+), the C vacancy (3+), C on Sc (3+), C on Sc (2+), Sc on C (7+) and Sc on C (6+) are left out, since each doesn't hold that charge here, and takes electrons from the valence band or from distant atoms. The C vacancy (4−), the C vacancy (2−), the C vacancy (3−), the C vacancy (−), interstitial C (2−), interstitial C (−), C on Sc (3−), C on Sc (2−) and Sc on C (−) are left out, since each doesn't hold that charge here, and gives electrons to the conduction band or to distant atoms. Whether a defect holds a charge was tested only in PBEsol or r²SCAN, so a state that is left out might be held with the Fermi level between r²SCAN's band edge and HSE06's. Both limits lie beyond r²SCAN's own band edges, so such a state could pin the Fermi level sooner. A hole or an electron in a wide orbital that is made of a band's own states is taken to move with that band's edge from r²SCAN to HSE06. The formation energies above include that change, which is 0.20 eV for Sc on C (+). Far inside a band, a charge state that wasn't calculated can form first. So may one that the defect doesn't hold at the band's edge. Such a limit can therefore be too hopeful, by up to about 1 eV."]}, "run_times": {"this_property": ["Our DFT code, r²SCAN single point (14 atoms, 98 k-points): 6 s on 4 vCPUs (AMD EPYC).", "Our DFT code, HSE06 single point (14 atoms, 128 k-points): 22 s on 16 vCPUs (AMD EPYC).", "Our DFT code, r²SCAN single point with band energies (14 atoms, 162 k-points, bands at 4 k-points): 6 s on 4 vCPUs (AMD EPYC).", "Our DFT code, r²SCAN DFPT Γ-point phonons, permittivity and Born charges with their ground state (14 atoms, 128 k-points, 363-point k-mesh for the density and further k-points of its own for the field's response): 25 s on 16 vCPUs (AMD EPYC).", "Our DFT code, r²SCAN DFPT Γ-point phonons with their ground state (14 atoms, 507 k-points): 32 s on 16 vCPUs (AMD EPYC).", "pydefect, finite-size charge corrections, 96 runs: 3 to 6 s each on 4 vCPUs (AMD EPYC), summing to 7.0 min.", "Its runs, timed or not, include those on the perfect crystal, and any on an element, but not those behind its hull of competing phases."]}}